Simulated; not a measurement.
{"formula": "TiNbVAl", "space_group": "F-43m", "property": "Bader charges", "method": {"name": "r²SCAN, with Bader's analysis of the density", "program": "our DFT code", "known_error": "In our tests on over 100 crystals, our DFT code's and VASP's mean charges of an element differed by 0.01 e in the median, and by about 0.3 e at most, in perchlorates, where our DFT code's match a calculation with all the electrons."}, "notes": ["A Bader charge is not an oxidation state: in a salt it's usually smaller, and in an alloy it also counts how the atoms share the space.", "Our own script averages the atoms' charges, and gives any maximum of the density on a bond between two like atoms of a non-metal or metalloid to those atoms.", "Electrons between the atoms, as in an electride, count as an atom's unless the density has a maximum there.", "The remaining notes are on the crystal's structure and ground state.", "r²SCAN can give a metal moments that are too large, or that the real one lacks, and can choose the wrong order."], "values": {"mean_charges_e": {"Ti": 0.93, "Nb": -0.51, "V": 0.15, "Al": -0.56}, "mean_basin_volumes_Å3": {"Ti": 11.9, "Nb": 20.8, "V": 14.6, "Al": 17.6}}, "structure": {"cell": {"a": 6.383}, "sites": [["Ti", "4a", 0, 0, 0], ["Nb", "4c", 0.25, 0.25, 0.25], ["V", "4b", 0.5, 0.5, 0.5], ["Al", "4d", 0.75, 0.75, 0.75]], "relaxed_in": "r²SCAN", "starting_structure": "a calculated one from the Alexandria database"}, "ground_state": {"method": "r²SCAN", "program": "our DFT code", "energy_above_hull_meV_per_atom": 34, "magnetic_order": "ferrimagnetic"}, "run_times": {"this_property": ["Our DFT code, r²SCAN single point with Bader charges (4 atoms, 15×15×15 k-mesh, spin-polarised): 43 s on 4 vCPUs (AMD EPYC)."]}}